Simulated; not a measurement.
{"formula": "NiCr2Te4", "space_group": "Fd-3m", "property": "Bader charges", "method": {"name": "r²SCAN, with Bader's analysis of the density", "program": "our DFT code", "known_error": "In our tests on over 100 crystals, our DFT code's and VASP's mean charges of an element differed by 0.01 e in the median, and by about 0.3 e at most, in perchlorates, where our DFT code's match a calculation with all the electrons."}, "notes": ["A Bader charge is not an oxidation state: in a salt it's usually smaller, and in an alloy it also counts how the atoms share the space.", "Our own script averages the atoms' charges, and gives any maximum of the density on a bond between two like atoms of a non-metal or metalloid to those atoms.", "Electrons between the atoms, as in an electride, count as an atom's unless the density has a maximum there.", "The values leave out spin–orbit coupling.", "The remaining notes are on the crystal's structure and ground state.", "r²SCAN can give a metal moments that are too large, or that the real one lacks, and can choose the wrong order."], "structure": {"origin_choice": 2, "cell": {"a": 11.088}, "sites": [["Ni", "8a", 0.125, 0.125, 0.125], ["Cr", "16d", 0.5, 0.5, 0.5], ["Te", "32e", 0.2539, 0.2539, 0.2539]], "relaxed_in": "r²SCAN", "starting_structure": "a calculated one, made by putting other elements into a structure from the Materials Project or the Crystallography Open Database and relaxing it with the learned potential PET-OMat"}, "values": {"mean_charges_e": {"Ni": 0.16, "Cr": 0.96, "Te": -0.52}, "mean_basin_volumes_Å3": {"Ni": 16.1, "Cr": 12.2, "Te": 32.5}}, "ground_state": {"method": "r²SCAN", "program": "our DFT code", "energy_above_hull_meV_per_atom": 32, "magnetic_order": "ferrimagnetic"}, "run_times": {"this_property": ["Our DFT code, r²SCAN single point with Bader charges (14 atoms, 7×7×7 k-mesh, spin-polarised): 38 s on 16 vCPUs (AMD EPYC)."]}}